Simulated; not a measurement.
{"formula": "AlPS4", "space_group": "P222", "property": "lattice thermal conductivity", "of": {"temperature_K": 600}, "method": {"name": "the phonons' Boltzmann equation by relaxation times, with three-phonon and isotope scattering, and wave-like tunnelling between branches, on forces from r²SCAN+rVV10", "program": "The DFT code and phono3py 4.13, with our own scripts for the force constants", "known_error": "In our tests near 300 K, some in PBEsol, crystals that were too anharmonic for this method or had imaginary modes came out at 0.3 to 4 times the measured value."}, "notes": ["An element's sites are numbered in the order in which the structure lists them.", "Wavevectors q are in the reciprocal axes of the conventional cell.", "The remaining notes are on the crystal's structure and ground state.", "A real form can lie above another if it is made at high pressure or temperature. DFT can also misrank two forms, as r²SCAN puts rutile above anatase, and hcp Co above bcc.", "The gap in r²SCAN+rVV10 is typically 20 to 30% too narrow, by our tests."], "caution": "Some of these results are doubtful; see the notes after them.", "structure": {"cell": {"a": 5.639, "b": 5.643, "c": 9.51}, "sites": [["Al", "1a", 0, 0, 0], ["Al", "1f", 0.5, 0, 0.5], ["P", "1b", 0.5, 0, 0], ["P", "1h", 0.5, 0.5, 0.5], ["S", "4u", 0.275, 0.2076, 0.8816], ["S", "4u", 0.2889, 0.2761, 0.3838]], "relaxed_in": "r²SCAN+rVV10", "starting_structure": "a measured one from the Crystallography Open Database"}, "values": {"conductivity_W_per_m_K": null}, "ground_state": {"method": "r²SCAN+rVV10", "program": "dft", "energy_above_hull_meV_per_atom": 23, "magnetic_order": "none"}, "notes_on_the_results": {"notes": ["The conductivity isn't settled, since the fitted force constants give imaginary phonons, among them one of 7i cm⁻¹ at q = (0, 1/2, 0) (in the Brillouin zone of P222), with 76% of its kinetic energy on S (66% on S1), 13% on P (11% on P1) and 11% on Al (10% on Al1), which may be the fit's error or a real instability.", "With the imaginary modes simply left out, phono3py gives 2.3 W/(m K) at 600 K, as a mean over directions, with principal values from 0.34 to 3.5. That is by relaxation times and tunnelling, and without four-phonon scattering. It may be far off, and counts as no value. In our test in DFT, five real crystals with modes of up to 110i cm⁻¹ came out at 0.3 to 1.9 times their measured conductivities.", "Its harmonic spectrum, by frozen waves, leaves it unsettled whether any mode is imaginary. The lowest came out at 10i cm⁻¹ at q = (0, 1/2, 0).", "The remaining notes are on the crystal's structure and ground state.", "Its volume ends 5% larger than in the measured structure from which it began, which is beyond the usual error.", "The crystal lies 23 meV per atom above another structure of this formula, one built by analogy with a form of GaPS₄, in space group P2_1/c."]}, "run_times": {"this_property": ["Drawing of randomly displaced supercells: 1 s on 4 vCPUs (AMD EPYC).", "r²SCAN+rVV10 single point, 122 runs: from 6 s (36 atoms, 6 k-points) to 23 s (60 atoms, 12 k-points) on 16 vCPUs (AMD EPYC), summing to 21 min.", "r²SCAN DFPT permittivity and Born charges with their ground state (12 atoms, 36 k-points, further k-points of its own for the field's response): 18 s on 16 vCPUs (AMD EPYC).", "phono3py, harmonic phonons, after a fit of force constants to given forces (12 atoms, 847 q-points): 90 s on 16 vCPUs (AMD EPYC).", "phono3py, phonon Boltzmann transport by relaxation times with three-phonon scattering, after a fit of force constants to given forces (12 atoms, 847 q-points): 3.4 min on 16 vCPUs (AMD EPYC).", "Together these used 6.9 vCPU-hours."]}}